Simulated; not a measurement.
{"formula": "ErTaO4", "space_group": "C2/c", "property": "orbital make-up of the electronic states", "method": {"name": "r²SCAN, with Löwdin's projections of the states", "program": "our DFT code", "known_error": "In our tests on 61 crystals, our DFT code and VASP agreed within 0.05 eV on a centre and 1 point on a share nine times in ten, but another choice of orbitals often changes a share by 10 to 60% of itself, and typically moves a centre by 0.1 eV, or by 0.3 for an early metal's d and 0.7 for a metal's p."}, "notes": ["Our DFT code projects the states on free atoms' orbitals, made orthogonal by Löwdin's method, and our own script averages over energy, so counts and shares are approximate.", "A shell's centre is the mean energy of the middle 80% of its filled states, over all its element's atoms, and its marks are the means around their 10% and 90% points. Its count includes its share of the bonds, so a formally empty shell has one too.", "What a shell has below the lowest energy that is counted, as in the 2s bands of N, O and F, is left out, so its count can be short.", "Energies are from the valence-band top, and states are counted down to −12 eV. A shell may have gaps between its marks, so its centre is a mean and needn't be a level. Weight in a distant band can pull a mark far out, and the centre too.", "The shares of the highest filled and the lowest empty state are means over any states that are degenerate with them. Those within 0.3 eV can differ, since a flatter band nearby can outweigh that state.", "The rest of the states lies in shells that aren't named, such as most elements' outer s, or in no orbital, as between the atoms. Most metals' empty p shells aren't projected on, so their neighbours' counts and shares take in part of that weight.", "The d shell of Er is wide enough to take in part of the neighbours' states, so its weight in the filled states can be too high.", "These states are calculated without spin–orbit coupling, which would split Ta 5d.", "The remaining notes are on the crystal's structure and ground state.", "Er is calculated as trivalent, with its 4f electrons held in the core, so their moment and levels are left out. Its PAW file is pslibrary's, regenerated with an added f projector that was set by agreement with VASP.", "The gap in r²SCAN is usually too narrow, but the 4f levels that are left out, above all Pr's and Tb's, can really lie inside a wide gap, and make the real one narrower still.", "The ground state's values with spin–orbit coupling are our DFT code's without it, plus the changes that VASP finds in r²SCAN, since our DFT code can't add it with our PAW files that hold 4f electrons in the core."], "structure": {"cell": {"a": 6.944, "b": 10.861, "c": 5.038, "beta": 130.93}, "sites": [["Er", "4e", 0, 0.1311, 0.25], ["Ta", "4e", 0, 0.603, 0.25], ["O", "8f", 0.1598, 0.289, 0.6605], ["O", "8f", 0.2452, 0.4687, 0.2148]], "relaxed_in": "r²SCAN", "starting_structure": "a calculated one from the Materials Project"}, "values": {"filled_shells": {"Er 5d": {"electrons_per_atom": 1.1, "centre_eV": -2.97, "lower_mark_eV": -4.5, "upper_mark_eV": -1.0}, "Ta 5d": {"electrons_per_atom": 2.4, "centre_eV": -3.5, "lower_mark_eV": -4.6, "upper_mark_eV": -1.7}, "O 2p": {"electrons_per_atom": 4.9, "centre_eV": -2.21, "lower_mark_eV": -4.3, "upper_mark_eV": -0.5}}, "shares_within_0.3_eV_of_the_valence_band_top_percent": {"O 2p": 96, "Er 5d": 1, "Ta 5d": 1, "the rest": 2}, "shares_within_0.3_eV_of_the_conduction_band_bottom_percent": {"Ta 5d": 70, "O 2p": 16, "Er 5d": 10, "the rest": 4}, "shares_of_the_highest_filled_state_percent": {"O 2p": 98, "Er 5d": 1, "the rest": 2}, "shares_of_the_lowest_empty_state_percent": {"Ta 5d": 72, "Er 5d": 15, "O 2p": 11, "the rest": 2}}, "ground_state": {"method": "r²SCAN", "program": "our DFT code", "energy_above_hull_meV_per_atom": 0, "magnetic_order_without_4f_moments": "none"}, "run_times": {"this_property": ["Our DFT code, r²SCAN single point with density of states (12 atoms, 6×6×6 k-mesh, 12×12×12 k-mesh for the density of states): 26 s on 16 vCPUs (AMD EPYC)."]}}